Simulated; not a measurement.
{"step": "Ru(acac)2(CO)2* → Ru(acac)(CO)2* + acac*", "abbreviations": {"acac": "acetylacetonate, C5H7O2"}, "face": "Ru(10-11)", "about": "Part of a network of reactions for the thermal atomic layer deposition of Ru on itself. The slab was cut from the crystal at rev-vdW-DF2's lattice (a = 2.711, c = 4.276 Å), and is 6.5 Å thick, with its lowest 50% of atoms held. In rev-vdW-DF2 its surface energy is 10% above that of the lowest face that was tried, (0001). In rev-vdW-DF2's tests of this slab with Cl, CO and an adatom, a finer k-mesh than the energies' moved an energy of adsorption by up to 0.02 eV (1.0%), a wider cell (where the site was the same) by 0.008 eV (0.4%), and more held layers by 0.09 eV (4.8%), where the percentages are of those energies' mean size.", "method": "Plane-wave PAW DFT in our DFT code. rev-vdW-DF2 made the structures and vibrations, from starts that learned potentials proposed, and r²SCAN+rVV10, optB88-vdW and RPBE are single points on those structures. optB88-vdW is close kin to rev-vdW-DF2, so their agreement shows little, and RPBE has no dispersion, so it binds large fragments too weakly. A star marks what is adsorbed. Each fragment is alone in its cell on a clean face, where a film that grows is crowded and rough. Energies are electronic, with no zero-point energy unless they say so. The slab is Ru96, with its lowest 48 atoms held, in a cell of 1.59 nm² by 27.5 Å, with a dipole correction. Its k-mesh is 2×2 shifted for structures and 2×2 shifted for energies, which are extrapolated from a Gaussian smearing of 0.2 eV. Each energy had a search for lower electronic states. rev-vdW-DF2's also tested for a magnet, and the other methods have spin only where it found one. Wavenumbers are with the slab held still, so by the reduced mass the stretch of a bond to one of its atoms is too low, by up to about half where that atom is much the lighter. Reactants and products are each at their lowest found, and apart, from runs that aren't among those timed here. For a metal complex that any cycle doses, a whole silane, H2, O2, O3 and N2O, that is only among the forms in which it lands from the gas. Free molecules and solids were relaxed in rev-vdW-DF2 too, in cells and meshes of their own, and each method has one cutoff for them and the slab. Atoms count as bonded within 1.22 times the sum of their covalent radii plus 0.1 Å, and hollows of different stacking aren't told apart.", "search": "The learned potential PET-MAD began 32 scans, and refined the lowest. Another learned potential climbed from 32 copies of the lowest tops. A second search began from a low pose of Ru(acac)2(CO)2* that DFT had relaxed. DFT tried 4 of the lowest paths, and a lower one may exist. Moves between sites and conformers are taken to be faster than the step. One calculator jumped between all these structures, which is the likely cause of any warning on its trajectory's energy.", "known_errors": ["Against 15 barriers of small molecules on Ru, Rh, Ir and NiAl, derived from measurements (three are those of functionals that match molecular beams, one of them RPBE), the mean absolute error was 0.41 eV (46% of the mean size) in rev-vdW-DF2, 0.50 (55%) in r²SCAN+rVV10, 0.35 (39%) in optB88-vdW and 0.16 (18%) in RPBE. On average rev-vdW-DF2 put the 7 from the gas 0.56 eV (77%) too low, the 5 splittings on the surface 0.29 eV (31%) too low and the 3 recombinations 0.28 eV (22%) too high. In rev-vdW-DF2, 29 differences between them of over 0.2 eV (0.87 on average) were 58% off, and 86% had the right sign. So rev-vdW-DF2 missed our pass mark (0.2 eV and 25%, with differences under 50% off and 85% right in sign). RPBE met it. Trends between faces are barely tested. No measured case had a halogen, a precursor or a large ligand, or was on Mo or a silicide.", "In all 26 whole reactions that were checked against tabulated enthalpies (of metal halides, carbonyls and RuO₄), all four methods put the way from the gaseous precursor to the film too far uphill, by a mean 1.6 to 1.9 eV a molecule (47% to 57% of the mean size). Their spread doesn't show this error, and how it's shared among the steps is unknown.", "A random 162 steps were searched again on PET-MAD alone, about three times as hard and from another seed. In rev-vdW-DF2 its top was over 0.1 eV lower (about 14% of a typical barrier) in 24, and that much higher in 11. Only 10 of the lower ones were converged saddles that lead to the products, and those were at most 0.5 eV lower.", "As a test of the program alone, VASP made r²SCAN+rVV10 single points on the same structures for 1099 steps of smaller fragments without spin. Its barriers differed from our DFT code's by a mean 0.004 eV (0.6% of their mean size), and by at most 0.03."], "outcome": "The top is a saddle that was converged on DFT's forces, with a negative curvature along its mode. DFT relaxations from its two sides gave the structures before and after it. Those could stop at 0.05 eV/Å, so either may be a shelf and no true minimum.", "top_above_the_reactants_eV": {"rev-vdW-DF2": 0.17, "r²SCAN+rVV10": 0.25, "optB88-vdW": 0.15, "RPBE": 0.06, "range": "0.19 eV, 121% of their mean size (0.10 eV without RPBE)"}, "top_above_the_free_molecule_eV": {"rev-vdW-DF2": -4.4, "r²SCAN+rVV10": -5.24, "optB88-vdW": -4.14, "RPBE": -0.16, "range": "5.08 eV, 146% of their mean size (1.10 eV without RPBE)", "signs": "agree"}, "reaction_energy_eV": {"rev-vdW-DF2": -1.28, "r²SCAN+rVV10": -1.23, "optB88-vdW": -1.22, "RPBE": -1.61, "range": "0.39 eV, 29% of their mean size (0.06 eV without RPBE)", "signs": "agree"}, "rates": {"about": "By transition-state theory, at kT/h over the highest in free energy of the top and the two sides, with no tunnelling, diffusion or count of equivalent paths. Where two fragments meet, a constant is per site, and is to be multiplied by both coverages. The adsorbate's atoms vibrate harmonically on a rigid slab, with imaginary modes and those under 50 cm⁻¹ raised to that, which understates the entropy of what is loosely bound.", "°C": [200, 300, 400], "forward": {"rev-vdW-DF2_zero_point_change_to_the_top_eV": 0.01, "rev-vdW-DF2_prefactor_over_the_top_at_300_°C_per_s": "6.4e+12", "log10_rate_constant_per_s": {"rev-vdW-DF2": [10.9, 11.3, 11.5], "r²SCAN+rVV10": [10.1, 10.6, 10.9], "optB88-vdW": [11.2, 11.5, 11.7], "RPBE": [12.1, 12.2, 12.3], "range": [2.0, 1.6, 1.4], "range_without_RPBE": [1.1, 0.9, 0.8]}}, "backward": {"rev-vdW-DF2_zero_point_change_to_the_top_eV": 0.0, "rev-vdW-DF2_prefactor_over_the_top_at_300_°C_per_s": "3.3e+12", "log10_rate_constant_per_s": {"rev-vdW-DF2": [-3.0, -0.3, 1.7], "r²SCAN+rVV10": [-3.3, -0.5, 1.4], "optB88-vdW": [-2.1, 0.5, 2.3], "RPBE": [-5.4, -2.2, 0.0], "range": [3.3, 2.7, 2.3], "range_without_RPBE": [1.2, 1.0, 0.9]}}, "from_the_gas": {"about": "Of an ideal gas that is trapped at every collision, and then either leaves or takes this step, on 15 sites a nm².", "collisions_per_site_and_s_at_10_Pa": [4300.0, 3900.0, 3600.0], "log10_chance_per_collision": {"rev-vdW-DF2": [0.0, 0.0, 0.0], "r²SCAN+rVV10": [0.0, 0.0, 0.0], "optB88-vdW": [0.0, 0.0, 0.0], "RPBE": [-6.3, -6.8, -7.1], "range": [6.3, 6.8, 7.1], "range_without_RPBE": [0.0, 0.0, 0.0]}}}, "in_rev-vdW-DF2": {"apart": {"Ru(acac)2(CO)2*": "Ru to 4 Ru; C to 1 Ru (×6); H to 1 Ru (×2); O to 1 Ru (×4); C to 2 Ru", "Ru(acac)(CO)2*": "Ru to 4 Ru; H to 1 Ru; C to 1 Ru (×4); O to 1 Ru", "acac*": "C to 1 Ru (×3); H to 1 Ru; C to 2 Ru; O to 2 Ru (×2)"}, "along_the_path": {"before": {"eV_against_the_top_on_the_structures_mesh": -0.09, "parting_Ru1–O7_Å": 2.19, "bonded": "Ru to 4 Ru; H to 1 Ru; O to 1 Ru (×3); C to 1 Ru (×6); O to 2 Ru"}, "top": {"eV_against_the_top_on_the_structures_mesh": 0.0, "parting_Ru1–O7_Å": 2.54, "bonded": "Ru to 4 Ru; C to 1 Ru (×7); O to 1 Ru (×3); O to 2 Ru"}, "after": {"eV_against_the_top_on_the_structures_mesh": -0.36, "parting_Ru1–O7_Å": 3.2, "bonded": "Ru to 4 Ru; C to 1 Ru (×7); O to 2 Ru; O to 1 Ru (×3)"}}, "at_the_top": {"bonds_to_the_slab_Å": {"Ru1–Ru(s)": [2.67, 2.73, 2.87, 2.93], "C6–Ru(s)": [2.18], "O7–Ru(s)": [2.03], "C8–Ru(s)": [2.31], "C10–Ru(s)": [2.34], "O15–Ru(s)": [2.06, 2.23], "C20–Ru(s)": [2.18], "O21–Ru(s)": [2.13], "C22–Ru(s)": [2.25], "C24–Ru(s)": [2.24], "O29–Ru(s)": [2.05], "C30–Ru(s)": [2.02]}, "own_bonds_Å": {"C2–C6": 1.52, "C6–O7": 1.38, "C6–C8": 1.46, "C8–C10": 1.45, "C10–C11": 1.52, "C10–O15": 1.37, "C16–C20": 1.51, "Ru1–O21": 2.03, "C20–O21": 1.4, "C20–C22": 1.44, "C22–C24": 1.47, "C24–C25": 1.51, "Ru1–O29": 2.16, "C24–O29": 1.39, "Ru1–C30": 2.1, "C30–O31": 1.19, "Ru1–C32": 1.88, "C32–O33": 1.16}, "bader_charge_e": -1.86, "bader_charges_e": {"Ru1": 0.86, "C2": -0.0, "C6": 0.44, "O7": -0.99, "C8": -0.14, "C10": 0.45, "C11": 0.03, "O15": -1.01, "C16": 0.03, "C20": 0.39, "O21": -0.97, "C22": -0.12, "C24": 0.41, "C25": 0.02, "O29": -1.01, "C30": 0.74, "O31": -1.1, "C32": 0.93, "O33": -1.1}, "work_function_eV": {"clean": 5.2, "with_it": 4.58}, "d_band_centre_of_the_bonded_atoms_when_clean_eV": -1.38, "largest_move_of_a_slab_atom_Å": 0.13, "wavenumbers_cm-1": "57i 38 53 59 73 87 102 110 130 138 153 165 166 186 194 210 210 223 229 246 249 254 269 289 294 302 315 339 366 368 378 382 394 402 414 423 439 455 458 485 498 509 529 550 560 618 644 768 777 816 819 842 849 920 934 977 981 986 991 992 1002 1046 1054 1125 1134 1186 1192 1231 1238 1336 1342 1347 1351 1358 1369 1373 1394 1413 1414 1418 1420 1427 1449 1756 1952 2650 2742 2894 2909 2915 2923 2982 2990 3019 3023 3030 3030 3044 3051", "structure_Å": "Ru1 0.00 0.00 1.94; C2 0.61 4.01 2.57; H3 0.80 5.09 2.66; H4 0.57 3.56 3.58; H5 1.51 3.51 2.11; C6 -0.68 3.69 1.84; O7 -0.97 2.34 1.82; C8 -1.75 4.68 1.90; H9 -1.45 5.62 2.38; C10 -3.18 4.46 1.91; C11 -3.98 5.13 3.03; H12 -5.05 5.06 2.82; H13 -3.70 6.19 3.13; H14 -3.76 4.61 3.98; O15 -3.67 3.23 1.55; C16 1.73 -3.79 2.78; H17 1.02 -4.48 2.27; H18 1.31 -3.64 3.80; H19 2.71 -4.28 2.85; C20 1.81 -2.47 2.06; O21 0.52 -1.97 1.89; C22 3.02 -1.70 2.15; H23 3.85 -2.23 2.64; C24 3.23 -0.26 2.02; C25 4.10 0.41 3.07; H26 5.06 -0.12 3.18; H27 4.30 1.45 2.80; H28 3.58 0.39 4.05; O29 2.09 0.49 1.73; C30 -2.02 -0.53 2.09; O31 -2.76 -0.86 2.96; C32 -0.12 0.29 3.80; O33 -0.24 0.50 4.93; Ru(s) 0.08 -2.00 -0.20; Ru(s) 1.81 0.16 -0.28; Ru(s) -0.23 1.82 0.00; Ru(s) -1.98 -0.31 0.09; Ru(s) -0.97 4.29 -0.24; Ru(s) -3.09 5.94 0.11; Ru(s) -2.85 2.20 -0.25; Ru(s) -4.91 3.89 0.06; Ru(s) 2.69 -2.46 0.07; Ru(s) 4.39 -0.32 0.10"}}, "notes": ["Whatever has over nine atoms other than H is in a wider cell than the rest. Each energy is taken against its own cell's clean slab."], "run_times": ["a search for a fragment's poses with the learned potential PET-MAD (129 atoms): 2,880 s on 16 vCPUs (AMD EPYC).", "a search for a step's saddles with the learned potential PET-MAD, 2 runs (129 atoms): 2,392 to 3,394 s each on 16 vCPUs (AMD EPYC, Intel Xeon).", "rev-vdW-DF2 search for a saddle and its ends in our DFT code, with the learned potential PET-MAD choosing the steps, 2 runs (129 atoms): 2,013 to 5,911 s each on 16 vCPUs (AMD EPYC, Intel Xeon).", "rev-vdW-DF2 relaxation of a slab in our DFT code (96 atoms): 107 s on 16 vCPUs (Intel Xeon).", "rev-vdW-DF2 single point on a slab in our DFT code, with a search for lower electronic states, 3 runs (96 to 129 atoms): 41 to 1,764 s each on 16 vCPUs (AMD EPYC, Intel Xeon).", "r²SCAN+rVV10 single point on a slab in our DFT code, with a search for lower electronic states, 2 runs (96 to 129 atoms): 284 to 854 s each on 16 vCPUs (AMD EPYC, Intel Xeon).", "optB88-vdW single point on a slab in our DFT code, with a search for lower electronic states, 2 runs (96 to 129 atoms): 58 to 91 s each on 16 vCPUs (AMD EPYC).", "RPBE single point on a slab in our DFT code, with a search for lower electronic states, 2 runs (96 to 129 atoms): 48 to 89 s each on 16 vCPUs (AMD EPYC).", "searches for saddles and their ends with a learned potential, and not DFT (129 atoms): 48 s on one shared H100.", "rev-vdW-DF2 force constants of an adsorbate by finite differences in our DFT code, 6 runs (129 atoms): 1,023 to 1,613 s each on 16 vCPUs (AMD EPYC)."]}